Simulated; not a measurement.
{"material": "amorphous SiO₂/largely crystalline HfO₂ with an oxide layer of 50% Al and 50% Po", "family": "dipole layers between amorphous silica and largely crystalline hafnia", "design": {"dopant": "Al", "codopant": "Po", "share": 50}, "added_cations_1e14_per_cm2": {"Al": 3.63, "Po": 3.63}, "method": "Learned potentials made this structure. NEP89 quenched the two films, and PET-MAD relaxed them, and then, with every mass set to 25 u, melted the middle of the stack at 5000 K, held it at 3200 K for 4.5 ps, cooled it to 1400 K in 9 ps and then to 100 K, and relaxed it. r²SCAN at 500 eV (PAW, Γ point, dipole correction) then relaxed it for up to 12 steps, towards 0.12 eV/Å. Atoms tagged 0 stayed where the potentials put them, and those tagged 2 moved as one body. The undoped stacks' and crystalline oxides' values were calculated beforehand in the DFT code, with the same PAW files. A threshold shift is the vacuum step of a blank, which is the same stack with a layer of HfO₂, less this stack's.", "check_against_measurements": "This method missed its check: for six elements, differences between mean shifts were 0.32 V off, where 0.25 was allowed and predicting no change gives 0.44. That supports a large change's direction, and not its size. The other quantities are unchecked. Measured with Al alone, in other stacks: +40 mV for each 10¹⁴/cm² (Suarez-Segovia et al., IEEE Electron Device Letters), and +0.12 V for 0.56 nm of its oxide (Zheng et al., IEEE Transactions on Electron Devices, 2022). No measured shift was compared for Po.", "limits": "There is no silicon channel, gate metal or fixed charge, and the layer was put at the interface by hand. The potentials have no explicit long-range electrostatics. PET-MAD's energies favour large dipoles more than r²SCAN's do, so it probably exaggerates differences between layers. The slab's free faces can set its gap. The melt's height is fixed by an assumed volume for each oxide, which the added thickness mostly repeats.", "note": "This is one small glass. Its step scatters from glass to glass by 0.6 to 1.2 V, depending on the layer, so only the mean of many is a prediction. A state's shares are as the DFT code divides it among the atoms, and another division would give other shares.", "zero_of_the_shifts": "The blank only adds HfO₂ to HfO₂, which should shift nothing, yet its vacuum step lies 0.26 ± 0.05 V from that of the stack with no layer, for an unknown cause. So the zero of these shifts is unsure by about that much, and those from the blank were mostly more negative than the measured ones.", "threshold_shift_of_all_cells_V": {"mean": -0.625, "standard_error": 0.078, "cells": 123, "mean_from_the_stack_with_no_layer": -0.358}, "r2SCAN": {"vacuum_step_hafnia_less_silica_eV": -1.109, "slab_gap_eV": 2.026, "highest_filled_state_shares": {"O": 0.94, "Si": 0.0, "Hf": 0.02, "Po": 0.02, "Al": 0.02}, "lowest_empty_state_shares": {"O": 0.46, "Si": 0.01, "Hf": 0.02, "Po": 0.5, "Al": 0.0}, "threshold_shift_V": -0.682, "largest_force_left_eV_per_angstrom": 0.184, "dopants": {"Al": {"effective_coordination_number": 3.88, "oxygen_bond_angstrom": 1.768, "share_of_its_oxygens_on_Si": 0.31, "share_of_its_oxygens_on_Hf": 0.54}, "Po": {"effective_coordination_number": 3.58, "oxygen_bond_angstrom": 2.08, "share_of_its_oxygens_on_Si": 0.21, "share_of_its_oxygens_on_Hf": 0.71}}, "Si_O_Si_bridges": 45, "oxygens_on_one_Si": 6, "O_O_bonds": 0}, "structure_from_the_learned_potentials": {"cell_angstrom": [10.5, 10.5, 29.0], "elements": "O O Si O Si O Si O O O O Si O Si O O Si O O O O O O Si O O O O Si O O O Si Si Si O O Si O O Si O Si O O Si Si O O Si O Si Si O Si Si O O O O O O O O O O O Si O O Si Si Hf O O Hf O Hf Hf O O O O O O Hf O Hf O O O O O Hf Hf O Hf Hf O O Hf Hf O O Hf Hf Hf O O Hf O Hf O O O O O O Hf Hf O O O Hf O Hf O O O O O O O O O O O O Hf O O O Hf Hf O Po Al O O O O Al Al Al O O O O O Po O O O Po O Po", "tags": "1110001100010010101011111100111101111010010011000101000010111001101101012222221122122222112122221221112112112121112222121212112111211111211211211111111111111111111111", "positions_angstrom": [[7.266, 2.991, 10.635], [3.406, 5.566, 9.843], [0.513, 6.201, 10.842], [10.055, 2.446, 9.002], [4.059, 4.326, 6.052], [10.076, 6.903, 7.844], [3.291, 6.377, 11.225], [5.036, 9.642, 12.122], [9.13, 8.247, 5.965], [6.52, 6.773, 7.807], [8.006, 0.011, 5.897], [4.519, 9.014, 10.749], [5.602, 4.932, 5.986], [1.937, 6.441, 5.744], [1.039, 7.354, 9.806], [5.473, 0.71, 6.634], [6.165, 5.776, 11.828], [7.048, 4.171, 8.039], [7.044, 7.092, 12.128], [9.766, 10.467, 7.75], [9.348, 0.49, 10.275], [5.593, 8.111, 9.933], [3.983, 10.075, 9.652], [3.032, 0.884, 9.613], [4.896, 3.402, 9.422], [9.59, 6.512, 11.529], [3.003, 5.303, 5.206], [2.064, 6.485, 7.369], [10.024, 9.268, 13.043], [4.579, 5.978, 12.141], [2.152, 3.262, 9.393], [4.198, 6.976, 17.919], [3.913, 1.186, 6.478], [8.376, 7.585, 11.342], [6.446, 3.924, 9.55], [3.692, 1.049, 13.694], [1.814, 5.976, 11.83], [9.46, 9.825, 6.26], [6.356, 5.389, 10.258], [7.665, 1.368, 8.092], [1.809, 9.397, 6.001], [8.127, 7.782, 9.754], [6.841, 5.403, 6.983], [6.835, 9.361, 8.01], [8.797, 8.951, 12.048], [0.595, 3.278, 9.92], [6.793, 7.977, 8.866], [0.389, 10.054, 5.476], [3.007, 0.001, 5.769], [3.976, 2.187, 12.506], [3.948, 2.685, 5.76], [3.488, 4.157, 9.077], [1.074, 7.456, 8.204], [0.328, 6.162, 5.439], [9.141, 1.09, 8.766], [9.542, 6.713, 6.317], [0.188, 0.176, 12.522], [3.537, 4.511, 7.532], [3.529, 1.693, 11.003], [5.622, 2.291, 12.559], [0.207, 4.822, 10.044], [3.166, 1.264, 7.924], [1.465, 8.93, 7.564], [0.464, 2.462, 11.329], [3.311, 7.974, 11.089], [2.218, 7.992, 5.239], [6.888, 4.606, 12.665], [7.046, 3.028, 12.304], [8.254, 5.712, 6.204], [1.487, 0.475, 10.022], [6.946, 0.243, 7.14], [0.254, 0.85, 11.057], [9.821, 8.787, 23.357], [2.817, 2.29, 21.788], [8.066, 4.694, 23.784], [8.07, 0.879, 22.268], [9.816, 2.292, 21.785], [4.568, 0.879, 22.272], [4.9, 5.17, 18.596], [8.006, 1.073, 20.172], [2.818, 7.537, 21.772], [1.069, 9.931, 23.789], [6.784, 6.073, 19.005], [8.072, 9.936, 23.789], [9.82, 5.01, 21.969], [6.32, 8.788, 23.361], [6.318, 10.264, 21.979], [1.071, 6.125, 22.252], [3.059, 9.674, 17.328], [10.101, 4.652, 16.701], [4.566, 9.935, 23.794], [5.834, 10.06, 15.0], [9.824, 7.538, 21.769], [2.82, 3.543, 23.37], [6.319, 3.546, 23.365], [8.067, 2.25, 23.741], [2.733, 2.887, 19.722], [9.818, 3.544, 23.367], [9.821, 10.264, 21.973], [6.036, 4.682, 17.045], [3.22, 7.941, 16.363], [8.062, 5.014, 17.639], [4.57, 2.248, 23.745], [1.775, 6.963, 17.718], [6.16, 7.922, 19.597], [1.069, 0.878, 22.267], [9.76, 2.057, 19.507], [1.042, 6.356, 20.124], [1.069, 7.489, 23.727], [9.932, 7.924, 19.476], [1.07, 4.688, 23.785], [0.843, 5.267, 18.232], [10.084, 0.957, 18.033], [6.396, 8.896, 17.9], [6.319, 5.011, 21.964], [8.072, 7.495, 23.723], [6.314, 2.29, 21.784], [2.821, 5.008, 21.971], [2.805, 7.344, 19.546], [8.07, 6.128, 22.249], [9.395, 8.6, 17.526], [4.571, 4.692, 23.785], [9.476, 6.096, 18.713], [2.819, 8.786, 23.359], [1.347, 1.169, 20.149], [7.012, 8.604, 16.151], [1.065, 2.245, 23.742], [4.562, 6.371, 20.247], [8.097, 8.3, 19.993], [4.384, 1.078, 20.079], [6.321, 7.541, 21.771], [1.388, 8.938, 19.579], [0.401, 2.048, 15.3], [8.118, 3.284, 16.069], [4.862, 3.5, 19.695], [8.033, 3.357, 18.938], [4.573, 7.494, 23.723], [4.167, 8.911, 19.777], [6.346, 2.07, 19.505], [2.819, 10.262, 21.976], [8.03, 0.086, 16.247], [0.71, 3.551, 19.375], [4.57, 6.127, 22.25], [2.861, 10.361, 19.205], [2.566, 6.275, 14.658], [2.463, 1.79, 15.89], [1.864, 7.792, 14.069], [5.082, 4.925, 14.62], [7.596, 6.52, 16.112], [9.337, 9.303, 14.526], [3.319, 8.807, 14.349], [4.512, 9.925, 13.753], [5.942, 5.895, 15.686], [3.416, 4.728, 14.338], [8.175, 2.478, 13.345], [2.734, 3.738, 15.769], [5.294, 7.563, 15.703], [2.767, 1.811, 17.999], [2.84, 4.718, 18.742], [6.695, 1.477, 15.691], [6.027, 1.574, 17.604], [1.231, 8.386, 15.642], [3.237, 3.528, 13.015], [10.304, 9.932, 16.331], [0.69, 8.183, 12.901], [9.664, 3.609, 14.829]]}, "structure_after_r2SCAN": {"cell_angstrom": [10.5, 10.5, 29.0], "elements": "O O Si O Si O Si O O O O Si O Si O O Si O O O O O O Si O O O O Si O O O Si Si Si O O Si O O Si O Si O O Si Si O O Si O Si Si O Si Si O O O O O O O O O O O Si O O Si Si Hf O O Hf O Hf Hf O O O O O O Hf O Hf O O O O O Hf Hf O Hf Hf O O Hf Hf O O Hf Hf Hf O O Hf O Hf O O O O O O Hf Hf O O O Hf O Hf O O O O O O O O O O O O Hf O O O Hf Hf O Po Al O O O O Al Al Al O O O O O Po O O O Po O Po", "tags": "1110001100010010101011111100111101111010010011000101000010111001101101012222221122122222112122221221112112112121112222121212112111211111211211211111111111111111111111", "positions_angstrom": [[7.347, 2.955, 10.502], [3.446, 5.546, 9.811], [0.548, 6.165, 10.817], [10.055, 2.446, 9.002], [4.059, 4.326, 6.052], [10.076, 6.903, 7.844], [3.338, 6.288, 11.222], [5.154, 9.728, 11.879], [9.13, 8.247, 5.965], [6.52, 6.773, 7.807], [8.006, 0.011, 5.897], [4.5, 8.953, 10.66], [5.602, 4.932, 5.986], [1.937, 6.441, 5.744], [1.064, 7.34, 9.808], [5.473, 0.71, 6.634], [6.215, 5.684, 11.822], [7.048, 4.171, 8.039], [7.072, 7.023, 12.123], [9.766, 10.467, 7.75], [9.324, 0.495, 10.276], [5.563, 8.03, 9.883], [3.832, 9.908, 9.545], [3.005, 0.796, 9.56], [4.906, 3.37, 9.419], [9.603, 6.423, 11.502], [3.003, 5.303, 5.206], [2.064, 6.485, 7.369], [10.059, 9.108, 12.906], [4.621, 5.84, 12.127], [2.174, 3.23, 9.408], [4.674, 6.803, 17.439], [3.913, 1.186, 6.478], [8.389, 7.484, 11.286], [6.451, 3.901, 9.514], [3.86, 1.021, 13.608], [1.848, 5.873, 11.79], [9.46, 9.825, 6.26], [6.376, 5.349, 10.247], [7.665, 1.368, 8.092], [1.809, 9.397, 6.001], [8.127, 7.702, 9.714], [6.841, 5.403, 6.983], [6.835, 9.361, 8.01], [8.836, 8.884, 11.893], [0.615, 3.248, 9.919], [6.793, 7.977, 8.866], [0.389, 10.054, 5.476], [3.007, 0.001, 5.769], [4.102, 2.124, 12.363], [3.948, 2.685, 5.76], [3.501, 4.124, 9.067], [1.074, 7.456, 8.204], [0.328, 6.162, 5.439], [9.141, 1.09, 8.766], [9.542, 6.713, 6.317], [0.163, 0.091, 12.51], [3.537, 4.511, 7.532], [3.605, 1.577, 10.906], [5.741, 2.222, 12.41], [0.236, 4.795, 10.01], [3.166, 1.264, 7.924], [1.465, 8.93, 7.564], [0.468, 2.438, 11.341], [3.369, 7.891, 11.178], [2.218, 7.992, 5.239], [7.015, 4.514, 12.595], [7.174, 2.944, 12.153], [8.254, 5.712, 6.204], [1.458, 0.462, 10.022], [6.946, 0.243, 7.14], [0.229, 0.823, 11.065], [10.318, 8.652, 22.922], [3.314, 2.154, 21.353], [8.563, 4.558, 23.349], [8.566, 0.744, 21.834], [10.312, 2.156, 21.35], [5.065, 0.744, 21.837], [5.367, 5.038, 18.202], [8.536, 0.943, 19.714], [3.314, 7.402, 21.337], [1.566, 9.796, 23.354], [7.274, 5.945, 18.598], [8.569, 9.8, 23.355], [10.316, 4.875, 21.534], [6.816, 8.653, 22.926], [6.814, 10.129, 21.545], [1.568, 5.99, 21.817], [3.54, 9.565, 16.928], [10.506, 4.576, 16.222], [5.062, 9.8, 23.36], [6.153, 10.035, 14.65], [10.321, 7.402, 21.334], [3.316, 3.408, 22.935], [6.815, 3.411, 22.93], [8.564, 2.114, 23.306], [3.221, 2.79, 19.326], [10.314, 3.409, 22.932], [10.317, 10.129, 21.538], [6.52, 4.517, 16.676], [3.616, 7.825, 15.971], [8.524, 4.923, 17.236], [5.067, 2.112, 23.31], [2.234, 6.856, 17.297], [6.691, 7.811, 19.15], [1.566, 0.743, 21.832], [10.282, 1.944, 19.091], [1.539, 6.213, 19.69], [1.566, 7.354, 23.293], [10.453, 7.783, 19.125], [1.566, 4.552, 23.35], [1.327, 5.143, 17.76], [10.779, 0.985, 17.491], [6.956, 8.68, 17.396], [6.816, 4.876, 21.529], [8.569, 7.36, 23.288], [6.811, 2.155, 21.35], [3.318, 4.873, 21.536], [3.304, 7.214, 19.133], [8.566, 5.993, 21.815], [9.944, 8.619, 17.33], [5.067, 4.557, 23.351], [9.984, 5.984, 18.28], [3.316, 8.651, 22.925], [1.804, 1.056, 19.728], [7.402, 8.5, 15.568], [1.562, 2.109, 23.307], [5.067, 6.264, 19.812], [8.595, 8.154, 19.612], [4.896, 0.948, 19.676], [6.818, 7.406, 21.336], [1.914, 8.811, 19.195], [0.638, 1.974, 14.78], [8.516, 3.144, 15.712], [5.342, 3.387, 19.32], [8.544, 3.232, 18.524], [5.069, 7.359, 23.288], [4.684, 8.773, 19.318], [6.848, 1.978, 19.135], [3.316, 10.127, 21.541], [8.375, 0.094, 15.902], [1.177, 3.442, 18.92], [5.066, 5.992, 21.816], [3.377, 10.242, 18.8], [2.774, 6.271, 14.393], [2.619, 1.754, 15.614], [2.075, 7.801, 13.793], [5.214, 4.777, 14.523], [7.984, 6.367, 15.66], [9.368, 8.889, 14.378], [3.601, 8.72, 14.003], [4.757, 9.911, 13.546], [6.296, 5.767, 15.359], [3.569, 4.694, 14.136], [8.35, 2.356, 13.088], [2.803, 3.705, 15.534], [5.694, 7.454, 15.183], [3.275, 1.719, 17.628], [3.315, 4.618, 18.358], [7.033, 1.447, 15.381], [6.396, 1.479, 17.272], [1.552, 8.458, 15.359], [3.357, 3.468, 12.834], [10.58, 9.896, 15.999], [0.796, 8.117, 12.695], [9.968, 3.553, 14.419]]}, "run_times": ["melt and quench of 2 cells with the learned potential PET-MAD, 64 runs (166 atoms): 2,505 to 5,119 s each on 4 vCPUs (AMD EPYC, Intel Xeon).", "r²SCAN relaxation, 127 runs (166 atoms): 404 to 3,787 s each on 16 vCPUs (AMD EPYC, Intel Xeon).", "HSE06 single point, 4 runs (166 atoms): 652 to 1,815 s each on 16 vCPUs (AMD EPYC, Intel Xeon)."]}